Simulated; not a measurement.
{"formula": "VCo4Ga5", "space_group": "P4/mmm", "property": "electric field gradients and quadrupole couplings", "method": {"name": "r²SCAN", "program": "dft", "known_error": "In our tests on 74 crystals, none a known magnet or with a U, 83 quadrupole couplings lay typically 10% from the measured ones, but small ones can be far off, and in four salts with nearly degenerate d orbitals Fe's Mössbauer splittings were mostly 1.6 to 3 times too large."}, "notes": ["The gradients are for atoms at rest. Vzz is the tensor's principal value of largest size. A coupling is the size of eQVzz/h, for the isotope's tabulated quadrupole moment Q (Stone, IAEA, INDC(NDS)-0833, 2021). A site's number counts its element's sites in the structure's order.", "The gradients are those of the magnetic state, whose order, uneven filling of the orbitals or slight distortion can give a site a gradient or an asymmetry that the structure's symmetry forbids. Where it makes a site's atoms differ, the largest is given. An NQR line leaves out the hyperfine field of that order, which would split it.", "The remaining notes are on the crystal's structure and ground state.", "r²SCAN puts the magnetic metals Cr, Fe and Co too low in energy beside many of their compounds, so one that has been made can seem unstable, most of all where that element is among its competing phases.", "r²SCAN can give a metal moments that are too large, or that the real one lacks, and can choose the wrong order."], "caution": "Some of these results are doubtful; see the notes after them.", "values": {"sites": {"V": {"Vzz_1e21_V_per_m2": -0.58, "asymmetry": 0.0, "isotope": "51V", "quadrupole_coupling_size_MHz": 0.731, "highest_NQR_line_MHz": 0.157}, "Co1": {"Vzz_1e21_V_per_m2": 2.12, "asymmetry": 0.0, "isotope": "59Co", "quadrupole_coupling_size_MHz": 21.5, "highest_NQR_line_MHz": 4.6}, "Co2": {"Vzz_1e21_V_per_m2": 3.94, "asymmetry": 0.0, "isotope": "59Co", "quadrupole_coupling_size_MHz": 40.0, "highest_NQR_line_MHz": 8.57}, "Ga1": {"Vzz_1e21_V_per_m2": -1.36, "asymmetry": 0.0, "Vzz_axis": "along c", "isotope": "69Ga", "quadrupole_coupling_size_MHz": 5.63, "highest_NQR_line_MHz": 2.82}, "Ga2": {"Vzz_1e21_V_per_m2": -4.5, "asymmetry": 0.0, "Vzz_axis": "along c", "isotope": "69Ga", "quadrupole_coupling_size_MHz": 18.6, "highest_NQR_line_MHz": 9.3}, "Ga3": {"Vzz_1e21_V_per_m2": -1.09, "asymmetry": 0.0, "Vzz_axis": "along c", "isotope": "69Ga", "quadrupole_coupling_size_MHz": 4.5, "highest_NQR_line_MHz": 2.25}}}, "structure": {"cell": {"a": 2.773, "c": 15.914}, "sites": [["V", "1a", 0, 0, 0], ["Co", "2g", 0, 0, 0.2179], ["Co", "2g", 0, 0, 0.4062], ["Ga", "1d", 0.5, 0.5, 0.5], ["Ga", "2h", 0.5, 0.5, 0.1212], ["Ga", "2h", 0.5, 0.5, 0.3111]], "relaxed_in": "r²SCAN", "starting_structure": "a calculated one from the Alexandria database"}, "ground_state": {"method": "r²SCAN", "program": "dft", "energy_above_hull_meV_per_atom": 58, "magnetic_order": "antiferromagnetic"}, "notes_on_the_results": {"notes": ["By Löwdin's projections, Ga1's p orbital along the axis of Vzz holds 0.84 electrons, and the two across it 0.80 each on average; Ga2's p orbital along the axis of Vzz holds 0.92 electrons, and the two across it 0.78 each on average; Ga3's p orbital along the axis of Vzz holds 0.84 electrons, and the two across it 0.80 each on average. These counts move charge from anions to cations, so they compare only between sites with like neighbours, and to about 0.03 electron. In our tests an imbalance of under 0.2 electron followed the gradient poorly.", "At V, Co1 and Co2, a coarser mesh of k-points may change the gradient by up to a quarter, or by 0.04 × 10²¹ V/m² where it is small."]}, "run_times": {"this_property": ["r²SCAN single point with electric field gradients, 2 runs (20 atoms, spin-polarised): 36 s (392 k-points) and 59 s (768 k-points) on 16 vCPUs (AMD EPYC).", "r²SCAN single point (20 atoms, 392 k-points, spin-polarised): 55 s on 16 vCPUs (AMD EPYC).", "Together these used 40 vCPU-minutes."]}}